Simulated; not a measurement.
{"formula": "Si2(CN2)N2", "space_group": "Aea2", "property": "electric field gradients and quadrupole couplings", "method": {"name": "r²SCAN", "program": "dft", "known_error": "In our tests on 74 crystals, 83 quadrupole couplings of various elements lay typically 10% from the measured ones, and within 25% four times in five, though small ones can be far off."}, "notes": ["The gradients are for atoms at rest. Vzz is the tensor's principal value of largest size. A coupling is the size of eQVzz/h, for the isotope's tabulated quadrupole moment Q (Stone, IAEA, INDC(NDS)-0833, 2021). A site's number counts its element's sites in the structure's order.", "The remaining notes are on the crystal's structure and ground state.", "The gap in r²SCAN is typically 20 to 30% too narrow, by our tests."], "structure": {"cell": {"a": 5.469, "b": 13.925, "c": 4.85}, "sites": [["Si", "8b", 0.0971, 0.2023, 0], ["C", "4a", 0, 0, 0.0488], ["N", "8b", 0.0289, 0.0856, 0.0552], ["N", "8b", 0.1257, 0.2281, 0.6544]], "relaxed_in": "r²SCAN", "starting_structure": "a calculated one from the Materials Project"}, "values": {"sites": {"Si": {"Vzz_1e21_V_per_m2": -0.76, "asymmetry": 0.77}, "C": {"Vzz_1e21_V_per_m2": -3.25, "asymmetry": 0.05}, "N1": {"Vzz_1e21_V_per_m2": 4.16, "asymmetry": 0.08, "Vzz_axis": "towards a neighbouring C", "isotope": "14N", "quadrupole_coupling_size_MHz": 2.06, "highest_NQR_line_MHz": 1.58}, "N2": {"Vzz_1e21_V_per_m2": -4.68, "asymmetry": 0.05, "Vzz_axis": "at 87° to its shortest bond (to Si)", "isotope": "14N", "quadrupole_coupling_size_MHz": 2.31, "highest_NQR_line_MHz": 1.77}}}, "ground_state": {"method": "r²SCAN", "program": "dft", "energy_above_hull_meV_per_atom": 85, "magnetic_order": "none"}, "notes_on_the_results": {"notes": ["By Löwdin's projections, N1's p orbital along the axis of Vzz holds 1.32 electrons, and the two across it 1.48 each on average; N2's p orbital along the axis of Vzz holds 1.71 electrons, and the two across it 1.47 each on average. These counts move charge from anions to cations, so they compare only between sites with like neighbours, and to about 0.03 electron. They can explain a change of tens of percent in a gradient, but no smaller one."]}, "run_times": {"this_property": ["r²SCAN single point with electric field gradients (14 atoms, 200 k-points): 7 s on 4 vCPUs (AMD EPYC).", "r²SCAN single point (14 atoms, 200 k-points): 12 s on 4 vCPUs (AMD EPYC).", "Together these used 76 vCPU-seconds."]}}